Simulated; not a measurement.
{"formula": "V2Mn3CoGa2", "space_group": "R3m", "property": "magnetic ground state among collinear orders", "method": {"name": "r²SCAN", "program": "dft", "known_error": "On metals of V to Ni other than oxides and halides in our tests, it told rightly whether a magnet has a net moment or is an antiferromagnet in 82 of 96, made strong magnets' net moments 14% too large on average, and gave moments to 13 of 22 that have no magnetic order. Its competing phases and elements may have used any of our builds. Put on one zero, their energies agreed within 0.13 meV per atom in nine of ten, but about one magnetic run in fifty ended in another state."}, "notes": ["The moments are spins alone, and a site's is that within a sphere whose radius is about 0.4 of its atom's shortest bond.", "A label such as V1 counts that element's sites, in the structure's order.", "The polarisation is averaged over about 0.1 eV.", "Moments that are too large can reverse the polarisation's sign, as they do in iron.", "r²SCAN puts the magnetic metals Cr, Fe and Co too low in energy beside many of their compounds, so one that has been made can seem unstable, most of all where that element is among its competing phases.", "In our tests r²SCAN made most magnetic metals' net moments too large, a few by over half. A weak moment can be several times too large, and even a large one may not be real.", "r²SCAN's large moments on Mn made several metals' volumes over 5% too large in our tests."], "caution": "Some of these results are doubtful; see the notes after them.", "structure": {"cell": {"a": 4.237, "c": 20.632}, "sites": [["V", "3a", 0, 0, 0], ["V", "3a", 0, 0, 0.5018], ["Mn", "3a", 0, 0, 0.1251], ["Mn", "3a", 0, 0, 0.3786], ["Mn", "3a", 0, 0, 0.6272], ["Co", "3a", 0, 0, 0.8753], ["Ga", "3a", 0, 0, 0.2497], ["Ga", "3a", 0, 0, 0.754]], "relaxed_in": "r²SCAN", "starting_structure": "a calculated one from the Materials Project"}, "values": {"magnetic_order": "ferrimagnetic", "kind_of_order_is_decided_in_this_method": true, "net_moment_μB_per_formula_unit": 7.7, "magnetisation_T": 0.84, "site_moments_μB": {"V1": -1.81, "V2": -1.62, "Mn1": 3.25, "Mn2": 3.3, "Mn3": 3.44, "Co": 1.58}, "spin_polarisation_at_fermi_level_percent": 12, "list_of_orders": [{"order": "the ground state's order (spins opposed in all of the Mn2–V2 pairs at 2.54 Å, all of the Co–V1 pairs at 2.57 Å, all of the Mn3–V1 pairs at 2.58 Å and all of the Co–V2 pairs at 2.58 Å)", "energy_meV_per_magnetic_atom": 0}, {"order": "Mn opposed to V and Co (spins opposed in all of the Mn2–V2 pairs at 2.54 Å, none of the Co–V1 pairs at 2.57 Å, all of the Mn3–V1 pairs at 2.58 Å and none of the Co–V2 pairs at 2.58 Å)", "energy_meV_per_magnetic_atom": 18.3}, {"order": "spins opposed in all of the Mn2–V2 pairs at 2.54 Å, all of the Co–V1 pairs at 2.57 Å, all of the Mn3–V1 pairs at 2.58 Å and none of the Co–V2 pairs at 2.58 Å", "energy_meV_per_magnetic_atom": 26}]}, "ground_state": {"method": "r²SCAN", "program": "dft", "energy_above_hull_meV_per_atom": 71}, "notes_on_the_results": {"notes": ["By their coarse meshes of k-points, the list's energies can be several meV off.", "Spins are opposed in all of the Mn2–V2 pairs at 2.54 Å and in all of the Co–V1 pairs at 2.57 Å.", "This is the lowest state found from 45 collinear starts. The list's distances and energies, per V or Mn or Co atom, are from rougher runs with fewer k-points, on the structure relaxed from parallel spins. Some spins of a parallel start turned over by themselves, so there is no relaxed parallel state to compare with. The list leaves out further states, from +47 up."]}}